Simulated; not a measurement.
{"material": "amorphous Si₆₃Mg₃₇ oxide", "nominal_atomic_percent": {"Mg": 14.07, "O": 61.98, "Si": 23.95}, "how_its_cells_were_made": "The learned potential PET-MAD-S 1.6 cooled 6 melts of about 100 atoms (starting temperature 3800 to 4200 K) at 84 to 92 K/ps, with its pressure corrected to DFT's, to 45% of their starting temperature, and then to 300 K in a few ps. VASP, in r²SCAN+rVV10 without spin, then relaxed each glass's atoms and volume at 0 K. Springs kept the hot anions from pairing. So fast a quench leaves more disorder than a real glass has, and the composition may really crystallise or unmix.", "cell": "Number 2 of 6. One cell's values scatter about the glass's.", "atoms_in_the_cell": {"Mg": 14, "O": 62, "Si": 24}, "structure": {"method": "A learned potential's quench, last relaxed in r²SCAN+rVV10 by our DFT code.", "cubic_cell_side_angstrom": 11.074, "positions_angstrom": {"Mg": [[9.98, 5.17, 3.4], [7.53, 5.33, 6.12], [7.4, 9.02, 3.67], [1.45, 7.0, 0.48], [2.23, 3.96, 4.18], [3.25, 10.33, 4.31], [1.25, 4.34, 9.94], [4.57, 0.94, 6.35], [0.02, 1.1, 10.63], [10.24, 9.13, 10.1], [9.21, 3.63, 8.98], [8.73, 6.61, 9.16], [5.16, 7.65, 5.51], [3.54, 6.68, 8.55]], "O": [[4.5, 7.51, 9.93], [8.3, 4.98, 10.11], [6.24, 6.16, 0.29], [9.63, 8.21, 6.01], [6.9, 3.65, 0.7], [0.25, 10.64, 9.36], [0.83, 5.42, 4.1], [8.36, 5.75, 4.35], [7.19, 0.56, 8.96], [10.71, 2.62, 6.97], [10.49, 3.58, 2.18], [0.98, 8.03, 4.87], [7.11, 1.12, 0.46], [4.39, 2.45, 7.44], [7.95, 9.42, 7.76], [6.25, 8.85, 0.49], [4.26, 0.96, 4.4], [1.72, 6.41, 9.5], [4.06, 7.9, 7.13], [10.44, 7.61, 8.93], [10.65, 1.17, 3.53], [5.62, 2.08, 2.36], [8.73, 1.31, 5.88], [10.74, 4.98, 8.83], [6.59, 7.37, 3.08], [1.85, 10.84, 3.21], [5.3, 9.96, 8.3], [10.5, 7.12, 2.89], [4.2, 7.45, 1.41], [4.08, 8.51, 3.98], [8.3, 2.25, 2.54], [6.23, 4.79, 3.1], [3.82, 5.92, 3.64], [7.93, 6.76, 7.4], [9.26, 1.8, 9.98], [4.33, 3.55, 4.29], [8.58, 8.81, 1.86], [0.02, 0.19, 1.17], [8.3, 5.61, 1.76], [8.57, 10.31, 10.76], [0.6, 9.46, 6.99], [6.47, 0.22, 6.48], [2.02, 7.38, 2.57], [3.67, 10.32, 6.26], [0.82, 2.8, 11.07], [8.48, 7.86, 10.52], [9.68, 3.33, 4.55], [1.12, 5.13, 0.78], [7.44, 10.88, 4.01], [11.04, 8.34, 0.68], [2.17, 3.11, 6.07], [8.49, 3.8, 6.98], [7.0, 8.42, 5.55], [2.65, 9.75, 8.58], [3.56, 5.06, 7.59], [1.49, 0.78, 7.34], [5.66, 5.68, 5.51], [10.62, 9.65, 3.11], [6.49, 2.19, 4.85], [1.98, 3.18, 2.49], [0.69, 6.73, 6.98], [1.92, 3.13, 8.43]], "Si": [[5.31, 7.5, 0.2], [7.46, 5.12, 0.4], [7.0, 2.3, 1.55], [8.07, 0.76, 10.3], [0.38, 11.03, 2.69], [9.35, 2.79, 6.08], [0.88, 6.96, 3.68], [5.06, 5.02, 4.18], [7.36, 6.0, 3.09], [6.75, 10.52, 7.9], [3.66, 7.4, 2.91], [7.34, 0.82, 5.2], [0.94, 3.63, 1.4], [0.37, 6.43, 8.55], [3.91, 9.44, 7.57], [9.78, 2.43, 3.13], [7.85, 8.95, 0.37], [1.2, 2.33, 7.16], [3.28, 3.55, 7.42], [5.15, 2.15, 3.89], [8.13, 8.19, 6.66], [1.24, 10.42, 8.11], [0.16, 8.11, 6.26], [10.22, 8.54, 2.05]]}}, "density": {"method": "The volume that VASP's r²SCAN+rVV10 gave after the learned potential's quench.", "known_error": "It was 4% from the measured density (root mean square) in 45 oxide glasses and dense films.", "g_per_cm3": 2.45}, "thermal_conductivity": {"method": "Calculated by the harmonic theory of Allen and Feldman, in r²SCAN+rVV10 without spin, by our plane-wave PAW DFT code. That relaxed the cell's atoms again at its volume, to 0.003 eV/Å, and found its force constants by perturbation theory, at 500 eV and Γ. They were interpolated to 4×4×4 wavevectors, with the long-ranged forces of the Born charges. A mode's diffusivity sums its couplings to the others by the heat flux, and we gave that sum's delta function a Gaussian's standard deviation of 1.4 meV, which is four spacings of the lower half of the modes. The modes have Bose–Einstein statistics, and the structure is frozen at every temperature. Anharmonicity, the long free paths of sound waves, any electrons' heat and a film's interfaces are left out.", "known_error": "It usually reads low, and it failed its check on films. For about 55 bulk oxide glasses at room temperature, it gave a median 0.8 of the measured value, and 0.65 to 1.1 for eight in ten. About a quarter of those were measured as diffusivities, which we multiplied by our own heat capacities. For 19 oxide and nitride films the median was 0.8 too, but that range was 0.5 to 1.6, and it predicted the changes between one laboratory's films no better than assuming none. In–Zn and In–Ga–Zn oxides read 0.45 to 0.75, and no oxide of Hf or Zr could be checked. Other temperatures are nearly unchecked, and the cold values can be much lower still, as Si₃N₄'s was at 100 K.", "at_300_k_w_per_m_k": 0.982, "along_x_y_and_z_at_300_k_w_per_m_k": [0.926, 1.08, 0.937], "by_temperature_w_per_m_k": {"100 K": 0.471, "150 K": 0.675, "200 K": 0.815, "250 K": 0.912, "300 K": 0.982, "400 K": 1.07, "500 K": 1.13, "600 K": 1.16}}, "dielectric_response": {"method": "Perturbation theory in r²SCAN+rVV10 by our DFT code, on a shifted 2×2×2 mesh, with the ions' part from the harmonic modes at Γ. One soft mode can dominate that part in a cell.", "known_error": "These weren't themselves checked against measurements. In 356 oxide cells both constants were a median 2% above those of a method in VASP, whose static constant erred by about 25% against measured oxides. That one was 1.6 to 1.8 times too high for five of nine films with much La or Zr, and only 0.4 to 0.6 of the four highest measured constants, those of Nb₂O₅, SrTa₂O₆, LaLuO₃ and a bismuth borate.", "electronic_dielectric_constant": 2.33, "static_dielectric_constant": 5.58, "mean_born_charges_e": {"Mg": 1.99, "O": -1.64, "Si": 3.08}}, "run_times": ["r²SCAN+rVV10 relaxation, perturbation theory with a field and Allen–Feldman sums in our DFT code (100 atoms): 422 s on 16 vCPUs (AMD EPYC)."]}